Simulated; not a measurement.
{"formula": "KCuCrCl6", "space_group": "C2", "property": "orbital make-up of the electronic states", "method": {"name": "r²SCAN+U+rVV10 (U = 3 eV on Cu and 1 eV on Cr), with Löwdin's projections of the states", "program": "our DFT code", "known_error": "In our tests on eleven compounds of Cr to Ni, VASP's U, which acts on other orbitals than our DFT code's, gave the d states 1 to 9 points more of the valence edge, in one made the lowest empty state another band's, and moved the d states' centre up by up to 0.4 eV and the anion's p down by up to 0.6 in the five where those were compared, while another choice of orbitals often changes a share by 10 to 60% of itself."}, "notes": ["Our DFT code projects the states on free atoms' orbitals, made orthogonal by Löwdin's method, and our own script averages over energy, so counts and shares are approximate.", "A shell's centre is the mean energy of the middle 80% of its filled states, over all its element's atoms, and its marks are the means around their 10% and 90% points. Its count includes its share of the bonds, so a formally empty shell has one too.", "Energies are from the valence-band top, and states are counted down to −12 eV, or −17 for K 3p, Cr 3d and Cl 3p. A shell may have gaps between its marks, so its centre is a mean and needn't be a level. Weight in a distant band can pull a mark far out, and the centre too.", "The U lowers the filled states of the shell that it acts on and raises the empty ones, so these figures depend on its size.", "The shares of the highest filled and the lowest empty state are means over any states that are degenerate with them. Those within 0.3 eV can differ, since a flatter band nearby can outweigh that state.", "The rest of the states lies in shells that aren't named, such as most elements' outer s, or in no orbital, as between the atoms. Most metals' empty p shells aren't projected on, so their neighbours' counts and shares take in part of that weight.", "The remaining notes are on the crystal's structure and ground state.", "In our tests on five chlorides and bromides, the gap in r²SCAN with a U was up to 1.5 eV too narrow.", "r²SCAN+U+rVV10 can choose the wrong magnetic order, or give one to a crystal that really has none.", "With a U, an order of the d orbitals can distort a crystal far more than it really does."], "caution": "The crystal's structure or ground state is in some doubt; see the notes after the results.", "structure": {"cell": {"a": 6.387, "b": 10.41, "c": 6.828, "beta": 92.82}, "sites": [["K", "2a", 0, 0, 0], ["Cu", "2b", 0, 0.3178, 0.5], ["Cr", "2b", 0, 0.6542, 0.5], ["Cl", "4c", 0.1263, 0.4817, 0.7016], ["Cl", "4c", 0.1626, 0.7979, 0.7169], ["Cl", "4c", 0.1903, 0.1633, 0.6781]], "relaxed_in": "r²SCAN+U+rVV10 (U = 3 eV on Cu and 1 eV on Cr)", "starting_structure": "a calculated one from the Alexandria database"}, "values": {"filled_shells": {"K 3p": {"electrons_per_atom": 6.0, "centre_eV": -11.63, "lower_mark_eV": -11.7, "upper_mark_eV": -11.6}, "Cu 3d": {"electrons_per_atom": 9.3, "centre_eV": -3.37, "lower_mark_eV": -4.9, "upper_mark_eV": -1.5}, "Cr 3d": {"electrons_per_atom": 4.4, "centre_eV": -2.11, "lower_mark_eV": -4.9, "upper_mark_eV": -0.3}, "Cl 3p": {"electrons_per_atom": 5.5, "centre_eV": -1.98, "lower_mark_eV": -3.9, "upper_mark_eV": -0.4}}, "shares_within_0.3_eV_of_the_valence_band_top_percent": {"Cl 3p": 76, "Cr 3d": 13, "Cu 3d": 10, "the rest": 1}, "shares_within_0.3_eV_of_the_conduction_band_bottom_percent": {"Cu 3d": 56, "Cl 3p": 40, "Cr 3d": 1, "the rest": 3}, "shares_of_the_highest_filled_state_percent": {"Cl 3p": 73, "Cu 3d": 17, "Cr 3d": 8, "the rest": 1}, "shares_of_the_lowest_empty_state_percent": {"Cu 3d": 56, "Cl 3p": 39, "Cr 3d": 2, "the rest": 3}}, "ground_state": {"method": "r²SCAN+U+rVV10", "program": "our DFT code", "energy_above_hull_meV_per_atom": 35, "magnetic_order": "antiferromagnetic", "kind_of_order_is_decided_in_this_method": false}, "notes_on_the_results": {"notes": ["The highest energy at which K 3p holds most of the states is −11.57 eV, and the next band begins 6.10 eV above that.", "The remaining notes are on the crystal's structure and ground state.", "The crystal's relaxation began in space group P312 with 9 atoms in the primitive cell, and didn't keep that symmetry.", "The magnetic order is undecided, since the lowest states are too close to rank with confidence.", "The electrons with a U may settle in several states, and this is the lowest that a search found in this cell."]}, "run_times": {"this_property": ["Our DFT code, r²SCAN+U+rVV10 single point with density of states (18 atoms, 45 k-points, 490-point k-mesh for the density of states, spin-polarised): 4.0 min on 16 vCPUs (Intel Xeon)."]}}